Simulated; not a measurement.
{"formula": "Ni2Pt5Cu2", "space_group": "C2/m", "property": "magnetic ground state among collinear orders", "method": {"name": "r²SCAN", "program": "dft", "known_error": "On metals of V to Ni other than oxides and halides in our tests, it told rightly whether a magnet has a net moment or is an antiferromagnet in 82 of 96, made strong magnets' net moments 14% too large on average, and gave moments to 13 of 22 that have no magnetic order. Its competing phases and elements may have used any of our builds. Put on one zero, their energies agreed within 0.13 meV per atom in nine of ten, but about one magnetic run in fifty ended in another state."}, "notes": ["The moments are spins alone, and a site's is that within a sphere whose radius is about 0.4 of its atom's shortest bond.", "A label such as Pt1 counts that element's sites, in the structure's order.", "The values with spin–orbit coupling rest on a further run, with no atom moved and the spins started along c. All the others leave it out.", "Moments that are too large can reverse the polarisation's sign, as they do in iron.", "In our tests r²SCAN made most magnetic metals' net moments too large, a few by over half. A weak moment can be several times too large, and even a large one may not be real."], "caution": "Some of these results are doubtful; see the notes after them.", "structure": {"cell": {"a": 8.466, "b": 3.769, "c": 8.095, "beta": 108.24}, "sites": [["Ni", "4i", 0.3324, 0, 0.1115], ["Pt", "2a", 0, 0, 0], ["Pt", "4i", 0.0017, 0, 0.3363], ["Pt", "4i", 0.3289, 0, 0.7805], ["Cu", "4i", 0.3335, 0, 0.4454]], "relaxed_in": "r²SCAN", "starting_structure": "a calculated one from the Alexandria database"}, "values": {"magnetic_order": "ferromagnetic", "kind_of_order_is_decided_in_this_method": true, "net_moment_μB_per_formula_unit": 3.22, "magnetisation_T": 0.31, "site_moments_μB": {"Ni": 0.99, "Pt1": 0.32, "Pt2": 0.21, "Pt3": 0.31, "Cu": 0.03}, "spin_polarisation_at_fermi_level_percent": -51, "with_spin_orbit": {"sizes_of_spin_moments_μB": {"Ni": 0.93, "Pt": {"from": 0.19, "to": 0.3}}, "net_spin_moment_μB_per_formula_unit": 2.92}, "without_it_on_the_same_k_points": {"sizes_of_spin_moments_μB": {"Ni": 0.98, "Pt": {"from": 0.21, "to": 0.33}}, "net_spin_moment_μB_per_formula_unit": 3.18}, "list_of_orders": [{"order": "parallel spins", "energy_meV_per_magnetic_atom": 0}, {"order": "spins opposed in none of the Ni–Ni pairs at 2.68 Å, none at 3.81 Å and all at 6.04 Å", "energy_meV_per_magnetic_atom": 10.7}, {"order": "spins opposed in all of the Ni–Ni pairs at 2.68 Å, all at 3.81 Å and none at 6.04 Å", "energy_meV_per_magnetic_atom": 34}, {"order": "spins opposed in none of the Ni–Ni pairs at 2.68 Å, all at 3.81 Å and none at 6.04 Å", "energy_meV_per_magnetic_atom": 37}]}, "ground_state": {"method": "r²SCAN", "program": "dft", "energy_above_hull_meV_per_atom": 61}, "notes_on_the_results": {"notes": ["By their coarse meshes of k-points, the list's energies can be several meV off.", "The polarisation is averaged over about 0.1 eV, and is negative since it favours the minority spin.", "This is the lowest state found from 14 collinear starts. The list's distances and energies, per Ni, are from rougher runs with fewer k-points, on the structure relaxed from parallel spins. With the two compared states relaxed and with the full k-points, the best other state lies 12.0 meV per Ni higher. The list leaves out further states, from +44 up."]}}